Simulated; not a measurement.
{"formula": "Sr3CaRh", "space_group": "C222_1", "property": "electric field gradients and quadrupole couplings", "method": {"name": "r²SCAN+rVV10", "program": "dft", "known_error": "In our tests on 74 crystals, 83 quadrupole couplings of various elements lay typically 10% from the measured ones, and within 25% four times in five, though small ones can be far off."}, "notes": ["The gradients are for atoms at rest. Vzz is the tensor's principal value of largest size. A coupling is the size of eQVzz/h, for the isotope's tabulated quadrupole moment Q (Stone, IAEA, INDC(NDS)-0833, 2021). A site's number counts its element's sites in the structure's order."], "caution": "Some of these results are doubtful; see the notes after them.", "structure": {"cell": {"a": 8.256, "b": 14.578, "c": 6.876}, "sites": [["Sr", "4b", 0, 0.0768, 0.25], ["Sr", "8c", 0.2463, 0.3354, 0.2291], ["Ca", "4b", 0, 0.5724, 0.25], ["Rh", "4a", 0.7409, 0, 0]], "relaxed_in": "r²SCAN+rVV10", "starting_structure": "a calculated one from the Alexandria database"}, "values": {"sites": {"Sr1": {"Vzz_1e21_V_per_m2": -5.18, "asymmetry": 0.17, "isotope": "87Sr", "quadrupole_coupling_size_MHz": 38.2, "highest_NQR_line_MHz": 6.35}, "Sr2": {"Vzz_1e21_V_per_m2": -3.07, "asymmetry": 0.08, "isotope": "87Sr", "quadrupole_coupling_size_MHz": 22.6, "highest_NQR_line_MHz": 3.77}, "Ca": {"Vzz_1e21_V_per_m2": -3.34, "asymmetry": 0.18, "Vzz_axis": "at 22° to its shortest bond (to Rh)", "isotope": "43Ca", "quadrupole_coupling_size_MHz": 3.3, "highest_NQR_line_MHz": 0.705}, "Rh": {"Vzz_1e21_V_per_m2": 2.43, "asymmetry": 0.12}}}, "ground_state": {"method": "r²SCAN+rVV10", "program": "dft", "energy_above_hull_meV_per_atom": 31, "magnetic_order": "none"}, "notes_on_the_results": {"notes": ["At Sr1, Sr2 and Rh, a coarser mesh of k-points may change the gradient by up to a quarter, or by 0.04 × 10²¹ V/m² where it is small."]}, "run_times": {"this_property": ["r²SCAN+rVV10 single point with electric field gradients, 2 runs (10 atoms): 25 s (504 k-points) and 43 s (1,000 k-points) on 16 vCPUs (AMD EPYC)."]}}